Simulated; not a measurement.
{"material": "amorphous Ge₄₀Sb₂₆Se₂₀Te₁₄", "family": "selector and phase-change alloys", "design": {"base": "Ge", "second": "Te", "second_percent": 14, "third": "Se", "third_percent": 20, "fourth": "Sb", "fourth_percent": 26}, "nominal_atomic_percent": {"Ge": 40.0, "Sb": 26.0, "Se": 20.0, "Te": 14.0}, "method": "One cell of this glass, which learned potentials quenched from the melt and DFT then relaxed. One cell's values scatter about the glass's. The melts were cooled under a load, which was chosen to bring six trial glasses near their measured densities. So fast a quench leaves more disorder than a real glass has, and the composition may really crystallise or unmix. VASP then calculated the cells in r²SCAN+rVV10 at one k-point, without spin. A learned potential proposes how the ions follow a strain or a field, and directions in which it slides are pinned. That can leave one cell's modulus a fifth too high. The moduli are Voigt's averages, an upper bound. Neighbours are counted within 0.4 Å of the sum of their covalent radii but not across four-membered rings, and their means are over the atoms. The mean bond length averages each kind of bond's median. The formation energy is from the elements' crystals and molecules, with no correction. The electrons' responses are plain r²SCAN's. The spectrum is of independent electrons on a finer mesh, with the empty bands raised by HSE06's shift. Tauc's line is fitted where α is 100,000 to 400,000 per cm. The index is at 1550 nm, from that spectrum alone. The index leaves out the defects' absorption, below the Tauc gap or under 0.25 eV in r²SCAN. A nearly gapless cell's index can be a fifth from the others'.", "check_against_measurements": {"summary": "Against measurements on chalcogenide films and glasses, this method's mean error, and its root-mean-square error in a change, were: density 3% low and 4% (32 cases, and 1 with no value); Young's modulus 14% low and 20% (32 cases); index 7% high and 11% (18 cases); dielectric constant κ 4% high and 24% (8 cases, and 2 with no value); Tauc gap 22% low and 29% (27 cases). Over amorphous materials of all sorts, they were 1% high and 2% for 50 bond lengths, and 1% high and 13% for 53 coordination numbers. Between like materials the Tauc gap did no better than predicting no change. There were too few cases to judge dielectric constant κ. No formation energy or thermal conductivity was compared.", "properties": {"density": {"bar": "met", "least_change_taken_as_resolved": "10%"}, "Young's modulus": {"bar": "missed, with an error in a change of 20%, against a bar of 13% and 44% for predicting no change", "least_change_taken_as_resolved": "22%"}, "refractive index": {"bar": "missed, with an error in a change of 11%, against a bar of 3.5% and 22% for predicting no change", "least_change_taken_as_resolved": "13%"}, "mean bond length": {"bar": "missed, with an error in a change of 2.7% among films, against a bar of 2% and 22% for predicting no change", "least_change_taken_as_resolved": "4%"}, "mean coordination number": {"bar": "missed, with an error in a change of 13% (15% among films), against a bar of 10% and 69% for predicting no change", "least_change_taken_as_resolved": "17%"}}, "failed": {"Tauc gap, between like materials": "an error in a change of 29%, against a bar of 9% and 24% for predicting no change"}}, "atoms_in_the_cell": {"Ge": 40, "Sb": 26, "Se": 20, "Te": 14}, "density_g_per_cm3": 5.354, "youngs_modulus_gpa": 34.618, "mean_coordination": 3.1, "mean_bond_length_angstrom": 2.634, "formation_energy_ev_per_atom": 0.018, "refractive_index": 4.538, "tauc_gap_ev": 0.635, "bulk_modulus_gpa": 24.203, "shear_modulus_gpa": 13.72, "electronic_dielectric_constant": 16.433, "hse06_gap_between_levels_at_gamma_ev": 0.905, "failures": [], "structure_from_the_learned_potential": {"cubic_cell_side_angstrom": 14.26, "positions_angstrom": {"Ge": [[2.403, 4.747, 3.745], [11.267, 1.56, 2.272], [13.784, 4.328, 1.693], [5.826, 1.181, 1.876], [5.242, 0.145, 4.135], [8.772, 2.424, 13.72], [11.274, 7.023, 3.827], [0.149, 3.158, 13.838], [13.594, 7.929, 7.126], [3.597, 1.634, 5.208], [6.231, 6.554, 8.39], [11.398, 3.902, 1.607], [1.966, 10.282, 5.745], [9.431, 11.071, 1.077], [0.389, 11.26, 7.353], [1.938, 2.189, 8.87], [13.754, 3.857, 6.128], [7.536, 6.731, 4.074], [4.4, 12.177, 3.559], [11.952, 2.263, 6.798], [0.418, 3.416, 3.856], [2.724, 0.543, 7.266], [6.532, 6.733, 12.266], [8.083, 9.185, 0.196], [14.218, 1.39, 9.97], [1.345, 9.138, 12.436], [3.681, 4.316, 1.633], [7.316, 3.631, 10.426], [6.265, 11.406, 2.173], [8.847, 13.345, 0.23], [1.81, 6.964, 13.894], [3.431, 2.788, 10.696], [12.253, 2.957, 12.654], [10.988, 1.163, 4.751], [12.3, 9.584, 13.816], [3.554, 8.273, 2.786], [9.372, 7.536, 7.148], [10.151, 6.656, 12.824], [12.832, 0.408, 8.192], [10.442, 4.238, 13.628]], "Sb": [[12.805, 3.639, 10.192], [1.661, 4.479, 7.657], [14.082, 6.998, 1.574], [6.367, 0.087, 8.417], [0.245, 10.561, 9.992], [9.615, 9.153, 10.166], [13.709, 13.319, 3.795], [3.888, 0.561, 12.021], [2.05, 7.807, 6.687], [1.092, 13.9, 11.774], [12.323, 13.781, 0.951], [4.521, 9.513, 10.279], [1.999, 4.576, 12.419], [0.387, 13.727, 6.535], [0.65, 10.622, 3.422], [0.51, 5.699, 10.162], [9.39, 11.378, 8.254], [7.234, 13.529, 5.744], [3.543, 1.769, 0.439], [8.65, 1.186, 1.844], [5.067, 7.674, 5.034], [10.513, 4.095, 8.214], [12.111, 5.974, 6.248], [11.986, 0.302, 12.428], [4.354, 4.28, 5.471], [0.756, 0.619, 0.21]], "Se": [[11.469, 10.091, 1.758], [3.984, 6.619, 0.825], [6.065, 9.16, 1.462], [7.406, 8.812, 8.084], [9.356, 8.397, 4.79], [7.429, 12.323, 9.674], [0.174, 10.547, 14.063], [8.987, 2.217, 9.558], [10.913, 10.64, 12.245], [4.459, 6.986, 10.919], [2.556, 11.985, 2.1], [2.126, 8.753, 9.275], [7.989, 5.939, 10.223], [8.412, 11.613, 3.186], [11.335, 13.042, 4.899], [4.007, 13.117, 8.336], [1.562, 6.98, 3.824], [12.607, 7.23, 13.37], [9.03, 7.105, 0.717], [1.792, 1.432, 3.582]], "Te": [[12.654, 8.503, 9.526], [12.739, 10.088, 5.912], [5.215, 3.494, 8.916], [7.279, 9.457, 11.96], [6.235, 12.912, 0.02], [8.5, 1.716, 5.377], [6.439, 3.209, 12.872], [11.66, 12.714, 9.452], [4.616, 10.543, 5.653], [9.141, 0.255, 12.118], [5.938, 3.861, 2.969], [3.479, 10.678, 12.586], [9.968, 4.655, 3.615], [7.947, 5.288, 6.483]]}}, "structure_relaxed_by_dft": {"cubic_cell_side_angstrom": 14.305, "positions_angstrom": {"Ge": [[2.45, 4.981, 4.004], [10.99, 1.539, 2.375], [13.864, 4.298, 1.816], [5.863, 0.8, 1.8], [5.142, 0.093, 4.075], [8.761, 2.42, 13.73], [11.467, 7.133, 3.858], [0.248, 3.192, 13.996], [13.729, 8.069, 7.205], [3.822, 1.899, 5.175], [6.065, 6.04, 8.378], [11.468, 3.844, 1.755], [1.802, 10.434, 5.746], [9.379, 10.942, 0.853], [0.213, 11.443, 7.315], [2.149, 2.329, 8.837], [13.759, 3.953, 6.208], [7.62, 6.738, 4.021], [4.282, 12.195, 3.508], [11.967, 2.33, 6.849], [0.534, 3.511, 4.002], [2.832, 0.625, 7.175], [6.34, 6.434, 12.188], [8.061, 8.933, 0.184], [0.195, 1.546, 10.039], [1.392, 8.847, 12.295], [3.813, 4.282, 2.036], [7.566, 3.416, 10.25], [6.174, 11.326, 2.139], [9.064, 13.491, 0.806], [1.869, 6.906, 14.019], [3.854, 2.962, 10.52], [12.4, 2.806, 12.811], [10.856, 1.171, 4.87], [12.321, 9.412, 13.781], [3.701, 8.292, 2.615], [9.36, 7.683, 7.103], [10.087, 6.433, 12.923], [13.008, 0.586, 8.294], [10.575, 4.101, 13.761]], "Sb": [[12.908, 3.668, 10.357], [1.536, 4.664, 7.804], [14.16, 6.968, 1.572], [6.482, 14.146, 8.504], [13.855, 11.429, 9.924], [9.846, 8.804, 10.456], [13.651, 13.584, 3.848], [4.03, 0.293, 11.237], [2.175, 8.035, 6.853], [1.237, 14.102, 11.852], [11.961, 13.732, 1.159], [4.601, 9.281, 10.137], [2.013, 4.609, 12.566], [0.414, 13.922, 6.54], [0.412, 10.823, 3.465], [0.455, 5.788, 10.373], [8.951, 10.739, 8.345], [7.147, 13.417, 5.678], [3.992, 2.191, 0.329], [8.29, 2.0, 1.989], [5.218, 7.906, 4.867], [10.633, 4.161, 8.35], [12.195, 6.102, 6.311], [12.102, 0.135, 12.654], [4.568, 5.212, 5.592], [1.338, 0.814, 0.303]], "Se": [[11.406, 9.863, 1.636], [4.055, 6.414, 0.855], [5.828, 9.252, 1.034], [7.226, 8.874, 7.668], [9.492, 8.464, 4.729], [7.394, 12.144, 9.895], [0.143, 10.426, 13.805], [9.445, 2.12, 9.697], [10.867, 10.522, 12.215], [4.278, 6.73, 10.75], [2.455, 11.876, 2.052], [2.279, 9.509, 9.011], [7.924, 5.832, 10.174], [8.328, 11.332, 3.1], [11.27, 13.101, 4.885], [3.927, 13.35, 8.827], [1.563, 7.176, 3.733], [12.539, 7.055, 13.366], [8.768, 6.739, 0.718], [1.853, 1.498, 3.692]], "Te": [[12.931, 8.76, 9.662], [12.609, 10.155, 5.988], [5.68, 3.197, 8.439], [7.323, 9.096, 11.966], [6.152, 13.05, 0.125], [8.365, 1.641, 5.59], [6.468, 2.969, 12.58], [11.536, 12.965, 9.265], [4.223, 11.334, 5.948], [9.256, 0.065, 12.482], [6.056, 4.046, 3.407], [3.465, 10.534, 12.371], [10.172, 4.739, 3.8], [8.103, 5.323, 6.506]]}}, "run_times": ["melt and quench on a learned NEP in LAMMPS, and an anneal on PET-MAD-S 1.6, 6 runs (100 atoms): 1,154 to 1,196 s each on 4 vCPUs (AMD EPYC).", "r²SCAN+rVV10 relaxation in VASP, 6 runs (100 atoms): 626 to 1,309 s each on 16 vCPUs (AMD EPYC).", "r²SCAN response to a field in VASP, 2 runs (100 atoms): 2,762 to 3,820 s each on 16 vCPUs (AMD EPYC).", "r²SCAN+rVV10 force constants in VASP, 2 runs (100 atoms): 742 to 815 s each on 16 vCPUs (AMD EPYC, Intel Xeon).", "r²SCAN+rVV10 elastic constants in VASP, 6 runs (100 atoms): 790 to 1,164 s each on 16 vCPUs (AMD EPYC).", "HSE06 levels in VASP, 4 runs (100 atoms): 205 to 372 s each on 16 vCPUs (AMD EPYC).", "r²SCAN optical spectrum in VASP, 4 runs (100 atoms): 532 to 646 s each on 16 vCPUs (AMD EPYC).", "r²SCAN response to a field in VASP, with no result, 2 runs: 235 to 7,493 s each on 16 vCPUs (AMD EPYC)."]}